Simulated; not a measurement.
{"formula": "NbNi9In2", "space_group": "P4/mmm", "property": "magnetic ground state among collinear orders", "method": {"name": "r²SCAN", "program": "dft", "known_error": "On metals of V to Ni other than oxides and halides in our tests, it told rightly whether a magnet has a net moment or is an antiferromagnet in 82 of 96, made strong magnets' net moments 14% too large on average, and gave moments to 13 of 22 that have no magnetic order. Its competing phases and elements may have used any of our builds. Put on one zero, their energies agreed within 0.13 meV per atom in nine of ten, but about one magnetic run in fifty ended in another state."}, "notes": ["The moments are spins alone, and a site's is that within a sphere whose radius is about 0.4 of its atom's shortest bond.", "A label such as Ni2 counts that element's sites, in the structure's order.", "Moments that are too large can reverse the polarisation's sign, as they do in iron.", "In our tests r²SCAN made most magnetic metals' net moments too large, a few by over half. A weak moment can be several times too large, and even a large one may not be real."], "caution": "Some of these results are doubtful; see the notes after them.", "values": {"magnetic_order": "ferromagnetic", "kind_of_order_is_decided_in_this_method": false, "net_moment_μB_per_formula_unit": 0.68, "magnetisation_T": 0.053, "site_moments_μB": {"Ni2": 0.24, "Ni3": 0.15}, "spin_polarisation_at_fermi_level_percent": -72, "list_of_orders": [{"order": "parallel spins", "energy_meV_per_magnetic_atom": 0}, {"order": "spins opposed in none of the Ni2–Ni2 pairs at 2.60 Å and all of the Ni3–Ni3 pairs at 7.30 Å", "energy_meV_per_magnetic_atom": 0.8}, {"order": "spins opposed in half of the Ni2–Ni2 pairs at 2.60 Å and none of the Ni3–Ni3 pairs at 7.30 Å (0.2 μB on only 1/4 of the Ni)", "energy_meV_per_magnetic_atom": 3.7}]}, "structure": {"cell": {"a": 3.677, "c": 10.996}, "sites": [["Nb", "1a", 0, 0, 0], ["Ni", "1c", 0.5, 0.5, 0], ["Ni", "2e", 0, 0.5, 0.5], ["Ni", "2h", 0.5, 0.5, 0.3318], ["Ni", "4i", 0, 0.5, 0.1595], ["In", "2g", 0, 0, 0.3322]], "relaxed_in": "r²SCAN", "starting_structure": "a calculated one, made by putting other elements into a structure from the Materials Project or the Crystallography Open Database and relaxing it with the learned potential PET-OMat"}, "ground_state": {"method": "r²SCAN", "program": "dft", "energy_above_hull_meV_per_atom": 19}, "notes_on_the_results": {"notes": ["By their coarse meshes of k-points, the list's energies can be several meV off.", "The polarisation is averaged over about 0.1 eV, and is negative since it favours the minority spin.", "The magnetic order is undecided, since the lowest states are too close to rank with confidence. One of them has opposed spins and no net moment, and the values are for another. DFT often gives a metal weak moments that the real one lacks, so this one's may not be real.", "This is the lowest state found from 12 collinear starts. The list's distances and energies, per magnetic atom, are from rougher runs with fewer k-points, on the structure relaxed from parallel spins. With the full k-points, and relaxed only where that promised a gain, the best other state lies 0.6 meV per magnetic atom higher. The list leaves out the state without moments, which lies at +5.2. The atoms that count as magnetic here are 4/9 of the Ni."]}}